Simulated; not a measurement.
{"formula": "HfTa2Ir9", "space_group": "P4/mmm", "property": "relaxed structure and formation energy", "method": {"name": "r²SCAN", "program": "dft", "known_error": "On alloys and other crystals with few anions or none in our tests, it missed measured formation enthalpies by 0.05 eV per atom and volumes by 1.5% on average. Its competing phases and elements may have used any of our builds. Put on one zero, their energies agreed within 0.13 meV per atom in nine of ten, but about one magnetic run in fifty ended in another state."}, "notes": ["A learned potential took the relaxation's first steps, and DFT finished it. No distortion of lower symmetry was looked for, except any that an order of spins or orbitals brings, so the crystal may be unstable against one.", "The values with spin–orbit coupling rest on a further run, with no atom moved. All the others leave it out.", "The hull is built from a list of measured and predicted phases of these elements, in the same method. Most of those were relaxed by a learned potential and then loosely by DFT, which in a few left the potential's cell as it was.", "In our tests the cohesive energies of 22 transition metals missed by 0.4 eV per atom on average, and a compound carries its elements' errors in proportion.", "The states at the Fermi level are averaged over about 0.1 eV.", "A label such as Ir1 counts that element's sites, in the structure's order.", "The formation energy is relative to hcp Hf, bcc Ta and fcc Ir.", "Our list of phases has no other structure of this formula, so none was compared."], "values": {"formation_energy_eV_per_atom": -0.798, "energy_above_hull_meV_per_atom": 0, "cohesive_energy_eV_per_atom": 8.0, "band_gap_eV": 0.0, "states_at_fermi_level_per_eV_per_atom": 0.4, "unenhanced_sommerfeld_coefficient_mJ_per_K2_per_mol_of_atoms": 0.94, "density_g_per_cm3": 20.98, "volume_Å3_per_atom": 14.97, "magnetic_order": "none", "formation_energy_with_spin_orbit_eV_per_atom": -0.792, "band_gap_with_spin_orbit_eV": 0.0, "states_at_fermi_level_with_spin_orbit_per_eV_per_atom": 0.43, "dimensions_of_bonding": 3, "is_polar": false, "nearest_neighbours_Å": {"Ta–Ir": 2.72, "Ir–Ir": 2.74, "Hf–Ir": 2.77}, "neighbours": {"Hf": "12 Ir (4 at 2.77 and 8 at 2.81 Å) [cuboctahedron]", "Ta": "12 Ir (4 at 2.72 and 8 at 2.77 Å) [cuboctahedron]", "Ir1": "4 Hf at 2.77 Å and 8 Ir at 2.81 Å [cuboctahedron]", "Ir2": "8 Ir (4 at 2.75 and 4 at 2.77 Å) and 4 Ta at 2.77 Å [cuboctahedron]", "Ir3": "8 Ir (4 at 2.74 and 4 at 2.75 Å) and 4 Ta at 2.77 Å [cuboctahedron]", "Ir4": "2 Ta at 2.72 Å, 8 Ir (2 at 2.74, 4 at 2.77 and 2 at 2.81 Å) and 2 Hf at 2.81 Å [cuboctahedron]"}, "shortest_distances_of_other_pairs_Å": {"Hf–Ta": 3.91, "Hf–Hf": 3.91, "Ta–Ta": 3.91}, "lowest_mixture_of_other_formulas": [{"formula": "HfTaIr6", "space_group": "P4/mmm", "share_of_atoms": 0.667, "formation_energy_eV_per_atom": -0.815, "structure_is_by_analogy": true}, {"formula": "TaIr3", "space_group": "Pm-3m", "share_of_atoms": 0.333, "formation_energy_eV_per_atom": -0.751, "structure_is_from": "the Materials Project"}], "energy_above_that_mixture_meV_per_atom": -4}, "structure": {"cell": {"a": 3.911, "c": 11.746}, "sites": [["Hf", "1a", 0, 0, 0], ["Ta", "2g", 0, 0, 0.3326], ["Ir", "1c", 0.5, 0.5, 0], ["Ir", "2e", 0, 0.5, 0.5], ["Ir", "2h", 0.5, 0.5, 0.3352], ["Ir", "4i", 0, 0.5, 0.1716]], "relaxed_in": "r²SCAN", "before_relaxation": {"source": "a guess, made by putting other elements into another crystal's structure, and relaxing or resizing it with learned potentials", "space_group": "P4/mmm", "cell": {"a": 3.915, "c": 11.756}, "sites": [["Hf", "1a", 0, 0, 0], ["Ta", "2g", 0, 0, 0.3329], ["Ir", "1c", 0.5, 0.5, 0], ["Ir", "2e", 0, 0.5, 0.5], ["Ir", "2h", 0.5, 0.5, 0.3347], ["Ir", "4i", 0, 0.5, 0.1709]]}}, "notes_on_the_results": {"notes": ["The relaxed crystal is itself among the listed phases, one built by analogy with a form of TiTa₂Ir₉.", "No lower state came from starting with parallel spins."]}, "run_times": {"relaxation_and_ground_state": ["The learned potential PET-MAD, first guess at the structure, which DFT may not use (12 atoms): 26 s on 4 vCPUs (AMD EPYC).", "r²SCAN single point, 5 runs (12 atoms): from 10 s (50 k-points, spin-polarised) to 21 s (243 k-points, spin-polarised, light settings) on 4 vCPUs (AMD EPYC), summing to 81 s.", "r²SCAN relaxation (12 atoms, 196 k-points, 5 steps): 10 s on 16 vCPUs (AMD EPYC).", "r²SCAN single point with band energies (12 atoms, 256 k-points, bands at 126 k-points): 13 s on 16 vCPUs (AMD EPYC).", "r²SCAN single point with density of states (12 atoms, 128 k-points, 1,024-point k-mesh for the density of states): 26 s on 4 vCPUs (AMD EPYC).", "r²SCAN+SOC single point with density of states (12 atoms, 128 k-points, 1,024-point k-mesh for the density of states): 30 s on 16 vCPUs (AMD EPYC).", "Together these used 23 vCPU-minutes."]}}